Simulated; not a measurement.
{"formula": "Fe3Ni4Pt4", "space_group": "Immm", "property": "electric field gradients and quadrupole couplings", "method": {"name": "r²SCAN", "program": "our DFT code", "known_error": "These runs use our DFT code's usual PAW data, as the ground state did."}, "notes": ["The gradients are for atoms at rest. Vzz is the tensor's principal value of largest size. A coupling is the size of eQVzz/h, for the isotope's tabulated quadrupole moment Q (Stone, IAEA, INDC(NDS)-0833, 2021). A site's number counts its element's sites in the structure's order.", "Spin–orbit coupling is left out, which can move the gradients at and beside Pt. In our tests it moved some heavy elements' by next to nothing, and Bi's in Bi₂Se₃ by over half.", "The gradients are those of the magnetic state, whose order, uneven filling of the orbitals or slight distortion can give a site a gradient or an asymmetry that the structure's symmetry forbids. Where it makes a site's atoms differ, the largest is given. An NQR line leaves out the hyperfine field of that order, which would split it.", "The remaining notes are on the crystal's structure and ground state.", "r²SCAN puts the magnetic metals Cr, Fe and Co too low in energy beside many of their compounds, so one that has been made can seem unstable, most of all where that element is among its competing phases.", "r²SCAN can give a metal moments that are too large, or that the real one lacks, and can choose the wrong order."], "caution": "Some of these results are doubtful; see the notes after them.", "values": {"sites": {"Fe1": {"Vzz_1e21_V_per_m2": -1.51, "asymmetry": 0.83}, "Fe2": {"Vzz_1e21_V_per_m2": -1.01, "asymmetry": 0.47}, "Ni1": {"Vzz_1e21_V_per_m2": 2.91, "asymmetry": 0.38, "isotope": "61Ni", "quadrupole_coupling_size_MHz": 11.4, "highest_NQR_line_MHz": 5.83}, "Ni2": {"Vzz_1e21_V_per_m2": -1.71, "asymmetry": 0.01, "isotope": "61Ni", "quadrupole_coupling_size_MHz": 6.69, "highest_NQR_line_MHz": 3.34}, "Pt1": {"Vzz_1e21_V_per_m2": -6.59, "asymmetry": 0.85, "Vzz_axis": "along a (towards a neighbouring Pt)"}, "Pt2": {"Vzz_1e21_V_per_m2": 12.0, "asymmetry": 0.74, "Vzz_axis": "along b"}}}, "structure": {"cell": {"a": 2.697, "b": 3.549, "c": 29.612}, "sites": [["Fe", "2a", 0, 0, 0], ["Fe", "4i", 0, 0, 0.3643], ["Ni", "4i", 0, 0, 0.0954], ["Ni", "4i", 0, 0, 0.2697], ["Pt", "4i", 0, 0, 0.1834], ["Pt", "4i", 0, 0, 0.4519]], "relaxed_in": "r²SCAN", "starting_structure": "a calculated one from the Alexandria database"}, "ground_state": {"method": "r²SCAN", "program": "our DFT code", "energy_above_hull_meV_per_atom": 55, "magnetic_order": "ferromagnetic"}, "notes_on_the_results": {"notes": ["By Löwdin's projections in our DFT code, Pt1's d orbitals hold 9.07 electrons, and dxy + dx²−y² − (dxz + dyz)/2 − dz² is +0.06, with z along the axis of Vzz; Pt2's d orbitals hold 9.09 electrons, and dxy + dx²−y² − (dxz + dyz)/2 − dz² is −0.03, with z along the axis of Vzz. These counts move charge from anions to cations, so they compare only between sites with like neighbours, and to about 0.03 electron. A positive imbalance makes Vzz more positive, but uneven p orbitals, which aren't counted, often outweigh it.", "The gradient at Pt1 and Pt2 is what is left of large parts that cancel.", "The gradient at Ni1 and Ni2 is less sure than the known error says. In our repeats of gradients over 0.3 × 10²¹ V/m² that passed our other checks, our DFT code's and VASP's sizes differed by over a quarter at 17 of 48 sites of Ni, against 4% of the sites of most other elements.", "At Fe1, Fe2, Ni1 and Ni2, a coarser mesh of k-points may change the gradient by up to a quarter, or by 0.04 × 10²¹ V/m² where it is small.", "We haven't compared a gradient at Pt1 and Pt2 with measurement, so the known error doesn't cover it.", "Where the asymmetry is near 1, Vzz's sign and axis say little."]}, "run_times": {"this_property": ["Our DFT code, r²SCAN single point with electric field gradients (11 atoms, 1,568 k-points, spin-polarised): 1.7 min on 16 vCPUs (Intel Xeon).", "Our DFT code, r²SCAN single point with electric field gradients on a coarser k-mesh as a check (11 atoms, 648 k-points, spin-polarised): 5.4 min on 4 vCPUs (Intel Xeon).", "Our DFT code, r²SCAN single point (11 atoms, 648 k-points, spin-polarised): 61 s on 16 vCPUs (AMD EPYC).", "Together these used 65 vCPU-minutes."]}}